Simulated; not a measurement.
{"material": "amorphous Ge₄₄Se₅₆", "family": "selector and phase-change alloys", "design": {"base": "Se", "second": "Ge", "second_percent": 44, "third": null, "third_percent": 0, "fourth": null, "fourth_percent": 0}, "nominal_atomic_percent": {"Ge": 44.0, "Se": 56.0}, "method": "One cell of this glass, which learned potentials quenched from the melt and DFT then relaxed. One cell's values scatter about the glass's. The melts were cooled under a load, which was chosen to bring six trial glasses near their measured densities. So fast a quench leaves more disorder than a real glass has, and the composition may really crystallise or unmix. VASP then calculated the cells in r²SCAN+rVV10 at one k-point, without spin. A learned potential proposes how the ions follow a strain or a field, and directions in which it slides are pinned. That can leave one cell's modulus a fifth too high. The moduli are Voigt's averages, an upper bound. Neighbours are counted within 0.4 Å of the sum of their covalent radii but not across four-membered rings, and their means are over the atoms. The mean bond length averages each kind of bond's median. The formation energy is from the elements' crystals and molecules, with no correction. The electrons' responses are plain r²SCAN's. The spectrum is of independent electrons on a finer mesh, with the empty bands raised by HSE06's shift. Tauc's line is fitted where α is 100,000 to 400,000 per cm. The index is at 1550 nm, from that spectrum alone. The index leaves out the defects' absorption, below the Tauc gap or under 0.25 eV in r²SCAN. A nearly gapless cell's index can be a fifth from the others'.", "check_against_measurements": {"summary": "Against measurements on chalcogenide films and glasses, this method's mean error, and its root-mean-square error in a change, were: density 3% low and 4% (32 cases, and 1 with no value); Young's modulus 14% low and 20% (32 cases); index 7% high and 11% (18 cases); dielectric constant κ 4% high and 24% (8 cases, and 2 with no value); Tauc gap 22% low and 29% (27 cases). Over amorphous materials of all sorts, they were 1% high and 2% for 50 bond lengths, and 1% high and 13% for 53 coordination numbers. Between like materials the Tauc gap did no better than predicting no change. There were too few cases to judge dielectric constant κ. No formation energy or thermal conductivity was compared.", "properties": {"density": {"bar": "met", "least_change_taken_as_resolved": "10%"}, "Young's modulus": {"bar": "missed, with an error in a change of 20%, against a bar of 13% and 44% for predicting no change", "least_change_taken_as_resolved": "22%"}, "refractive index": {"bar": "missed, with an error in a change of 11%, against a bar of 3.5% and 22% for predicting no change", "least_change_taken_as_resolved": "13%"}, "mean bond length": {"bar": "missed, with an error in a change of 2.7% among films, against a bar of 2% and 22% for predicting no change", "least_change_taken_as_resolved": "4%"}, "mean coordination number": {"bar": "missed, with an error in a change of 13% (15% among films), against a bar of 10% and 69% for predicting no change", "least_change_taken_as_resolved": "17%"}}, "failed": {"Tauc gap, between like materials": "an error in a change of 29%, against a bar of 9% and 24% for predicting no change"}}, "atoms_in_the_cell": {"Ge": 44, "Se": 56}, "density_g_per_cm3": 4.629, "youngs_modulus_gpa": 22.891, "mean_coordination": 2.86, "mean_bond_length_angstrom": 2.45, "formation_energy_ev_per_atom": -0.162, "static_dielectric_constant": 14.605, "refractive_index": 3.024, "tauc_gap_ev": 1.147, "bulk_modulus_gpa": 17.342, "shear_modulus_gpa": 8.942, "electronic_dielectric_constant": 8.493, "hse06_gap_between_levels_at_gamma_ev": 1.309, "failures": [], "structure_from_the_learned_potential": {"cubic_cell_side_angstrom": 14.006, "positions_angstrom": {"Ge": [[12.934, 13.893, 10.966], [11.209, 1.287, 4.47], [0.084, 4.802, 2.922], [0.743, 11.746, 13.996], [6.397, 9.08, 12.055], [5.443, 1.972, 11.577], [8.0, 7.677, 0.79], [9.507, 13.897, 10.277], [8.805, 2.368, 5.031], [6.404, 3.175, 2.266], [0.783, 9.843, 9.571], [3.993, 5.457, 3.754], [8.36, 13.908, 1.835], [10.634, 11.692, 3.001], [5.32, 3.945, 8.559], [7.278, 1.07, 7.922], [5.945, 0.243, 9.83], [11.42, 9.546, 1.421], [11.974, 1.874, 12.198], [6.246, 7.438, 7.306], [3.682, 9.641, 13.859], [6.268, 9.399, 8.843], [6.27, 0.177, 0.436], [0.191, 13.159, 3.842], [1.905, 3.832, 11.451], [11.247, 6.012, 2.566], [0.491, 6.09, 9.187], [6.465, 9.567, 2.087], [12.043, 4.433, 5.727], [13.519, 8.078, 0.742], [7.891, 6.555, 10.01], [2.598, 6.25, 0.197], [2.364, 0.604, 10.37], [13.043, 2.996, 8.9], [4.745, 12.749, 12.872], [12.128, 7.008, 9.418], [13.53, 8.85, 6.277], [3.003, 2.884, 1.427], [2.691, 11.736, 4.871], [4.634, 1.926, 5.293], [5.306, 10.406, 5.831], [10.598, 6.641, 13.045], [11.322, 10.296, 8.683], [11.891, 1.11, 2.005]], "Se": [[6.079, 8.296, 5.098], [0.907, 12.659, 11.434], [3.081, 10.32, 6.712], [6.533, 6.931, 12.951], [10.658, 13.267, 0.96], [8.194, 9.136, 10.286], [6.76, 11.283, 7.495], [4.604, 9.497, 10.558], [1.001, 4.029, 8.083], [0.933, 10.936, 3.435], [13.162, 0.629, 8.677], [4.247, 8.581, 1.944], [1.286, 7.887, 7.854], [11.415, 7.961, 7.323], [9.815, 8.855, 13.413], [4.434, 5.951, 7.64], [1.17, 6.993, 2.23], [9.46, 0.068, 7.926], [5.97, 3.994, 4.666], [13.609, 6.042, 5.099], [8.398, 6.609, 7.557], [10.238, 5.894, 10.739], [12.498, 9.077, 10.623], [2.219, 3.628, 3.763], [12.001, 13.01, 4.863], [1.294, 4.136, 13.92], [5.188, 1.005, 2.442], [11.14, 12.339, 11.049], [7.51, 12.862, 11.04], [11.159, 4.11, 7.934], [6.758, 10.673, 13.785], [13.121, 3.719, 11.183], [3.496, 1.071, 12.647], [0.22, 0.509, 1.908], [11.802, 2.836, 0.378], [3.987, 2.222, 7.769], [13.176, 2.382, 5.267], [3.169, 12.021, 0.689], [1.781, 13.85, 5.449], [9.301, 5.479, 0.738], [8.366, 12.412, 3.659], [4.905, 11.826, 3.982], [4.942, 4.203, 10.938], [7.033, 2.187, 13.318], [1.858, 6.302, 11.062], [8.803, 2.181, 2.521], [1.095, 9.315, 13.311], [4.527, 4.962, 1.288], [4.016, 12.96, 9.51], [9.879, 2.091, 11.12], [6.719, 0.516, 5.715], [12.891, 6.297, 13.203], [10.412, 8.226, 3.176], [13.548, 11.078, 7.759], [7.624, 3.425, 8.222], [10.053, 4.843, 4.495]]}}, "structure_relaxed_by_dft": {"cubic_cell_side_angstrom": 13.981, "positions_angstrom": {"Ge": [[12.842, 13.835, 11.005], [11.166, 1.066, 4.545], [13.954, 4.745, 2.869], [0.574, 11.835, 13.972], [6.359, 9.114, 12.136], [5.363, 1.992, 11.497], [7.786, 7.669, 0.993], [9.472, 13.775, 10.379], [8.795, 2.25, 5.053], [6.4, 3.193, 2.247], [1.108, 9.703, 9.321], [3.913, 5.449, 3.816], [8.397, 13.76, 1.639], [11.16, 11.825, 2.45], [5.367, 3.962, 8.498], [7.286, 1.028, 7.937], [5.898, 0.218, 9.8], [11.19, 9.406, 1.49], [11.943, 1.86, 12.247], [6.496, 7.402, 7.362], [3.422, 9.593, 13.882], [6.399, 9.367, 8.909], [6.17, 0.173, 0.417], [0.23, 13.116, 4.005], [1.852, 3.985, 11.25], [11.189, 6.121, 2.785], [0.231, 6.194, 9.008], [6.213, 9.597, 2.215], [11.95, 4.371, 5.74], [13.272, 8.045, 0.759], [7.61, 6.493, 10.271], [2.614, 6.432, 0.206], [2.291, 0.562, 10.222], [13.004, 2.988, 8.902], [4.623, 12.703, 12.837], [11.773, 7.052, 9.256], [13.826, 8.873, 5.999], [3.009, 2.961, 1.273], [2.904, 11.74, 4.811], [4.706, 1.898, 5.261], [5.575, 10.363, 5.811], [10.262, 6.462, 13.19], [11.723, 10.362, 8.325], [11.806, 1.076, 2.002]], "Se": [[6.48, 8.267, 5.128], [0.861, 12.621, 11.424], [3.322, 10.266, 6.608], [6.382, 6.952, 13.055], [10.618, 13.457, 0.495], [8.23, 9.088, 10.491], [6.967, 11.24, 7.542], [4.635, 9.517, 10.554], [0.973, 4.016, 8.086], [1.098, 10.957, 3.433], [13.028, 0.613, 8.723], [3.956, 8.691, 2.102], [1.44, 7.752, 7.629], [11.634, 8.142, 6.981], [9.64, 8.777, 13.547], [4.582, 5.986, 7.552], [0.978, 7.04, 2.21], [9.441, 0.01, 8.018], [5.977, 4.013, 4.657], [13.469, 6.019, 5.008], [8.601, 6.584, 7.87], [9.609, 5.385, 11.232], [12.776, 9.158, 10.321], [2.143, 3.611, 3.637], [12.16, 12.917, 5.207], [1.387, 4.296, 13.776], [5.149, 1.009, 2.434], [11.122, 12.199, 11.037], [7.418, 12.816, 11.094], [11.109, 4.088, 7.948], [6.586, 10.711, 13.905], [13.012, 3.724, 11.172], [3.376, 1.079, 12.481], [0.167, 0.446, 2.025], [12.064, 2.887, 0.43], [4.022, 2.238, 7.712], [13.084, 2.354, 5.234], [3.017, 12.084, 0.682], [2.021, 13.859, 5.394], [9.111, 5.509, 1.119], [8.784, 12.005, 3.2], [5.165, 11.848, 3.968], [4.919, 4.24, 10.866], [6.879, 2.235, 13.295], [1.62, 6.418, 10.963], [8.764, 2.042, 2.54], [0.859, 9.351, 13.343], [4.492, 5.124, 1.338], [3.981, 12.92, 9.36], [9.779, 1.967, 11.281], [6.837, 0.452, 5.685], [12.62, 6.359, 13.148], [10.344, 8.347, 3.425], [0.045, 11.094, 7.471], [7.67, 3.389, 8.232], [9.954, 4.82, 4.553]]}}, "run_times": ["melt and quench on a learned NEP in LAMMPS, and an anneal on PET-MAD-S 1.6, 6 runs (100 atoms): 723 to 1,231 s each on 4 vCPUs (AMD EPYC, Intel Xeon).", "r²SCAN+rVV10 relaxation in VASP, 6 runs (100 atoms): 414 to 1,139 s each on 16 vCPUs (AMD EPYC, Intel Xeon).", "r²SCAN response to a field in VASP, 4 runs (100 atoms): 1,394 to 2,604 s each on 16 vCPUs (AMD EPYC, Intel Xeon).", "r²SCAN+rVV10 force constants in VASP, 4 runs (100 atoms): 352 to 466 s each on 16 vCPUs (Intel Xeon).", "r²SCAN+rVV10 elastic constants in VASP, 6 runs (100 atoms): 584 to 890 s each on 16 vCPUs (AMD EPYC, Intel Xeon).", "HSE06 levels in VASP, 4 runs (100 atoms): 144 to 190 s each on 16 vCPUs (AMD EPYC, Intel Xeon).", "r²SCAN optical spectrum in VASP, 4 runs (100 atoms): 378 to 600 s each on 16 vCPUs (AMD EPYC, Intel Xeon)."]}